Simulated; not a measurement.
{"step": "N–H → bare N + H in a nearby bond", "site": "a dangling bond on N, backed by two Si", "place": "0.3 Å into the amorphous SiO₂ from interface 2, Si(110) under nitrided SiO₂", "stack": "nitrided SiO₂ on Si(110)", "series": ["H that leaves one passivated site, to end in a nearby bond (at H131, a dangling bond on N, backed by two Si) in a stack of nitrided SiO₂ on Si(110), by the charge", "X–H → bare X + H in a nearby bond (X is the site's own atom), at the dangling bond that H131 leaves in a stack of nitrided SiO₂ on Si(110), and in stacks of the same bonding, by the channel's share of Ge"], "model": "The clean cell has 235 atoms and is 10.9 × 11.5 Å in the plane. It repeats 19 Å of Si and 13 Å of amorphous SiO₂, with no vacuum. In the plane the Si has r²SCAN's lattice constant (a = 5.444 Å). The film is one small, fully bonded network of about 2.3 g/cm³, which stands in for the glass. It has five N atoms near interface 1 and three near interface 2, but its band edges and permittivity are taken as the pure oxide's. The channel's atoms with one, two and three bonds to O or N number 11, 0 and 0 at interface 1, and 10, 0 and 1 at interface 2. The cell is one of 48 networks that were annealed by switching bonds under a model of springs, with four H atoms on chosen sorts of site. The learned potential PET-MAD relaxed the lowest, and r²SCAN chose among eight for a low energy, a clean gap, a small field in the channel and a usual density. The cell was aged until 47 anneals and pushes with PET-MAD proposed nothing that r²SCAN put 0.01 eV lower. r²SCAN then relaxed its atoms and its period. A real interface has many local structures, and this is only one.", "method": "Plane-wave PAW DFT in our DFT code, with waves that fade out about a cutoff of 510 eV and end at 561, the one k-point (¼, ¼, ¼) and 0.01 eV of Gaussian smearing. A model of springs sketched routes for this step, with its possible partners and the sides from which they meet. A learned potential followed those, and proposed 3 routes. The meta-GGA r²SCAN took a single point at each one's top, and relaxed the ends of each, with all atoms free in a fixed lattice. It ran a climbing-image nudged elastic band of five inner images on 3 of them, and the one with about the lowest top is given, with a preference for the named bonds and for low ends. The screened hybrid HSE06 then relaxed that route's ends and band again. The values in the double range-separated hybrid HISS are single points on HSE06's structures. The values in the GGA RPBE are single points on r²SCAN's structures. The periodic images of each stage's fitted dipole are removed by this study's own model of layered dielectrics. Every functional's start, top and end were solved with a search for lower electronic states. This is one step at one site of one model, and another mechanism can be lower. The energies have no vibrations, tunnelling or temperature.", "known_errors": "Against 10 measured activation energies of H₂'s reaction with dangling bonds and of the H's loss, with zero-point terms, HSE06 was 0.35 eV off on average (16% of their size). That missed our marks, but beat predicting no change between like cases. The others' mean misses were: HISS 0.36 eV (17%), r²SCAN 0.39 eV (18%). At the Si and Ge of a channel, its barriers counted from H₂ in the gas were on average 0.33 eV too low (21%), and its energies to free an H atom 0.48 eV too high (18%). Some of the measured barriers count from H₂ dissolved in the oxide, which could move that first error by 0.1 eV (6%) either way. Those are all in Si, SiGe, SiC or SiO₂, and no other material's, passivant's or step's energy was checked. In 162 cases drawn at random, a wider search from another seed found a top over 0.1 eV lower in r²SCAN for 11, by up to 1.05 eV (65% of its barrier). In 124 cases, VASP's r²SCAN barrier on the same structures differed by 0.01 eV on average (0.9%).", "conventions": "The reaction energy is the end's less the start's. Each is this route's own local minimum, with the reactants or the products side by side, and their lowest form can lie well under it. Atoms keep their numbers in the clean stack, but for added ones and the site's own H, which follow those, and z runs across the layers. Each near atom is given in one periodic image, so a bond may cross the cell's edge. An IAO charge is an atom's charge in our DFT code's intrinsic atomic orbitals.", "bonds_in_HSE06": {"broken": ["Si1–Si3", "N130–H236"], "formed": ["Si1–H236", "Si3–H236"]}, "barrier_eV": {"HSE06": 3.18, "HISS": 3.42, "r²SCAN": 3.0, "RPBE": 2.9}, "reverse_barrier_eV": {"HSE06": 1.02, "HISS": 1.19, "r²SCAN": 1.0, "RPBE": 0.88}, "reaction_energy_eV": {"HSE06": 2.16, "HISS": 2.23, "r²SCAN": 2.0, "RPBE": 2.02}, "agreement_of_the_functionals": {"spread_of_the_barrier": "0.52 eV, or 16% of HSE06's barrier", "all_give_the_reaction_energy_one_sign": true}, "paths": {"HSE06": {"distance_along_it_angstrom": [0.0, 0.97, 2.12, 2.98, 3.94, 5.03, 5.93], "uncorrected_energy_eV": [0.0, 0.17, 0.81, 1.66, 3.19, 2.32, 2.16], "lengths_angstrom": {"Si1–Si3": [2.35, 2.34, 2.35, 2.4, 2.66, 3.13, 2.93], "Si1–H236": [3.98, 3.45, 2.59, 2.14, 1.66, 1.53, 1.58], "Si3–H236": [2.36, 2.31, 2.13, 1.97, 1.62, 1.62, 1.64], "N130–H236": [1.01, 1.01, 1.02, 1.02, 1.57, 2.46, 2.62]}}, "r²SCAN": {"distance_along_it_angstrom": [0.0, 0.97, 2.17, 3.08, 3.99, 4.9, 5.89], "uncorrected_energy_eV": [0.0, 0.17, 0.85, 1.76, 3.0, 2.23, 2.0], "lengths_angstrom": {"Si1–Si3": [2.35, 2.34, 2.35, 2.4, 2.63, 3.12, 2.96], "Si1–H236": [3.98, 3.46, 2.56, 2.12, 1.66, 1.52, 1.58], "Si3–H236": [2.36, 2.31, 2.13, 1.94, 1.62, 1.62, 1.64], "N130–H236": [1.02, 1.01, 1.02, 1.02, 1.59, 2.35, 2.62]}}}, "hydrogen's_vibrations_in_r²SCAN": {"moving_atoms_with_all_others_held": ["H236"], "harmonic_modes_per_cm": {"start": [503, 1180, 3331], "top": ["559i", 664, 1581], "end": [554, 1043, 1909]}, "zero_point_energy_to_add_eV": {"barrier": {"H": -0.172, "D": -0.121}, "reverse_barrier": {"H": -0.078, "D": -0.055}, "reaction_energy": {"H": -0.093, "D": -0.066}}}, "rates": {"about": "Estimates as (kT/h) exp(−barrier/kT), with any zero-point term above, and with no entropy or tunnelling. They are for atoms that already lie as at that end, so the supply of a reactant isn't in them. A barrier under 0.15 eV has none, nor has a path with no top between its ends, or an end that is held or that lies over a dip. The isotope ratio is from the harmonic partition functions of the modes above. An error of 0.1 eV is a factor of 18 at 125 °C, and of 6 at 400 °C.", "forward at 125 °C": {"log10_per_second": {"HSE06": -25.2, "HISS": -28.2, "r²SCAN": -22.9, "RPBE": -21.6}, "spread_in_decades": 6.6, "rate_over_that_with_D_for_every_moving_H": 4.6}, "forward at 400 °C": {"log10_per_second": {"HSE06": -9.4, "HISS": -11.2, "r²SCAN": -8.0, "RPBE": -7.3}, "spread_in_decades": 3.9, "rate_over_that_with_D_for_every_moving_H": 2.6}, "reverse at 125 °C": {"log10_per_second": {"HSE06": 1.0, "HISS": -1.2, "r²SCAN": 1.2, "RPBE": 2.8}, "spread_in_decades": 4.0, "rate_over_that_with_D_for_every_moving_H": 2.1}, "reverse at 400 °C": {"log10_per_second": {"HSE06": 6.1, "HISS": 4.8, "r²SCAN": 6.2, "RPBE": 7.1}, "spread_in_decades": 2.3, "rate_over_that_with_D_for_every_moving_H": 1.7}}, "electrons_in_HSE06": {"gap of Si, eV": 1.13, "start": {"iao_charges": {"H236": 0.33, "N130": -1.04, "Si1": 0.51, "Si3": 0.4}}, "top": {"iao_charges": {"H236": 0.11, "N130": -1.16, "Si1": 0.51, "Si3": 0.63}, "localised orbitals over the valence edge of Si": [{"eV": -0.56, "spin": "both", "filling": 1.0, "largest_shares": {"N130": 0.11, "Si1": 0.06, "Si3": 0.05, "Si7": 0.04}}]}, "end": {"iao_charges": {"H236": -0.16, "N130": -1.17, "Si1": 0.75, "Si3": 0.7}}}, "ends_in_HSE06": {"start": [{"atom": "H236", "bonds_angstrom": {"N130": 1.015}}, {"atom": "N130", "bonds_angstrom": {"H236": 1.015, "Si160": 1.688, "Si3": 1.711}, "bond_angles_degrees": [110.2, 117.5, 132.0]}, {"atom": "Si1", "bonds_angstrom": {"O199": 1.64, "Si23": 2.296, "Si7": 2.338, "Si3": 2.346}, "bond_angles_degrees": [97.5, 106.8, 107.5, 109.6, 111.7, 123.1]}, {"atom": "Si3", "bonds_angstrom": {"N130": 1.711, "Si1": 2.346, "Si14": 2.364, "Si4": 2.366}, "bond_angles_degrees": [101.2, 105.4, 106.2, 111.5, 112.6, 119.4]}], "end": [{"atom": "H236", "bonds_angstrom": {"Si1": 1.581, "Si3": 1.64}, "bond_angles_degrees": [130.8]}, {"atom": "N130", "bonds_angstrom": {"Si3": 1.587, "Si160": 1.611}, "bond_angles_degrees": [159.2]}, {"atom": "Si1", "bonds_angstrom": {"H236": 1.581, "O199": 1.611, "Si23": 2.299, "Si7": 2.335}, "bond_angles_degrees": [81.6, 101.6, 103.9, 115.2, 123.4, 129.1]}, {"atom": "Si3", "bonds_angstrom": {"N130": 1.587, "H236": 1.64, "Si14": 2.325, "Si4": 2.349}, "bond_angles_degrees": [90.5, 101.8, 107.8, 108.4, 111.9, 131.0]}]}, "near_atoms_in_HSE06_angstrom": {"start": {"H236": [0.93, -1.87, -1.62], "N130": [0.85, -1.12, -0.94], "Si3": [-0.15, -1.39, 0.42], "Si1": [-1.43, 0.58, 0.44], "Si160": [1.65, 0.25, -1.5], "Si7": [0.03, 2.36, 0.04], "N129": [0.85, 1.79, -1.42], "O199": [-2.29, 0.69, -0.95], "Si14": [1.29, -1.51, 2.29], "O224": [3.09, 0.51, -0.84], "O180": [1.86, -0.13, -3.05], "Si23": [-2.79, 0.46, 2.28], "Si4": [-1.25, -3.48, 0.34], "Si2": [4.0, 0.41, 0.52], "Si158": [-3.55, 0.99, -1.88], "Si31": [-1.36, 0.44, 4.14], "O170": [-2.35, -3.75, -0.88], "O232": [1.18, -3.37, -2.79], "Si16": [-4.08, -1.51, 2.05], "Si13": [-2.67, -3.42, 2.23], "O221": [-1.16, -2.73, -3.85], "O194": [3.19, -3.56, -1.15], "Si156": [3.06, -0.54, -4.03], "O233": [-4.61, 1.94, -1.13], "Si21": [-4.04, 2.43, 2.17], "Si146": [2.21, -4.42, -2.08], "Si149": [0.12, -3.69, -3.99], "O187": [1.33, -5.35, -1.09], "O195": [2.91, -2.01, -4.64]}, "top, those over 0.1 Å from the start": {"H236": [0.0, 0.0, 0.0], "N130": [1.14, -0.91, -0.57], "Si3": [0.02, -1.55, 0.46], "Si160": [1.77, 0.31, -1.45], "Si14": [1.31, -1.55, 2.4], "O224": [3.26, 0.72, -0.97]}, "end, those over 0.1 Å from the start": {"H236": [-1.19, -0.75, 0.8], "N130": [0.95, -0.91, -0.71], "Si3": [0.12, -1.66, 0.42], "Si1": [-1.53, 0.76, 0.46], "Si14": [1.35, -1.57, 2.39], "O224": [3.21, 0.62, -0.95], "Si4": [-1.23, -3.58, 0.32]}}, "other_routes_in_r²SCAN": ["Its top lies 0.04 eV over the given one's.", "Its top lies 0.06 eV over the given one's."], "run_times": ["r²SCAN relaxation in our DFT code (235 atoms): 43 s on 16 vCPUs (AMD EPYC).", "r²SCAN single point with a search for lower states in our DFT code, 4 runs (235 atoms): 89 to 231 s each on 16 vCPUs (AMD EPYC, Intel Xeon, Intel Xeon 6975P-C).", "sketches of the reaction's routes from a model of springs: 3 s on 2 vCPUs (Intel Xeon).", "searches for saddles and their ends with a learned potential, and not DFT (235 atoms): 16 s on one shared H100.", "r²SCAN single point in our DFT code, 3 runs (235 atoms): 27 to 73 s each on 16 vCPUs (AMD EPYC, Intel Xeon).", "r²SCAN relaxation of a reaction's end in our DFT code, 6 runs (235 atoms): 45 to 259 s each on 16 vCPUs (AMD EPYC, Intel Xeon).", "r²SCAN elastic band in our DFT code, 3 runs (235 atoms): 568 to 3,327 s each on 16 vCPUs (AMD EPYC, Intel Xeon).", "HSE06 relaxation in our DFT code (235 atoms): 224 s on 16 vCPUs (AMD EPYC).", "HSE06 single point with a search for lower states in our DFT code (235 atoms): 28 s on one H200.", "HSE06 relaxation of a reaction's end in our DFT code, 2 runs (235 atoms): 249 to 686 s each on 16 vCPUs (AMD EPYC 9755, Intel Xeon).", "HSE06 elastic band in our DFT code (235 atoms): 2,233 s on 32 vCPUs (Intel Xeon).", "HSE06 single point with a search for lower states in our DFT code, 3 runs (235 atoms): 390 to 1,071 s each on 32 vCPUs (AMD EPYC, Intel Xeon).", "HISS single point with a search for lower states in our DFT code, 3 runs (235 atoms): 607 to 1,913 s each on 32 vCPUs (AMD EPYC, AMD EPYC 9755, Intel Xeon).", "HISS single point with a search for lower states in our DFT code (235 atoms): 48 s on one H100.", "RPBE single point with a search for lower states in our DFT code, 4 runs (235 atoms): 84 to 490 s each on 16 vCPUs (AMD EPYC, Intel Xeon).", "r²SCAN displacements of hydrogen in our DFT code, 3 runs (235 atoms): 305 to 329 s each on 16 vCPUs (AMD EPYC 9755, Intel Xeon Platinum 8375C)."]}